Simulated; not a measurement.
{"formula": "Ni4Pt", "space_group": "I4/m", "property": "surface energy and work function", "of": {"face": "(1 1 0)", "termination": "Ni, with Ni at 0.77 Å and Pt at 1.61 Å beneath it as cut"}, "method": {"name": "r²SCAN on a slab", "program": "dft", "known_error": "In our r²SCAN tests on four faces of Fe and Ni, work functions were 0.25 to 1.0 eV too low, and Fe's mean surface energy matched measurement; other magnets' are untested."}, "notes": ["The slab was started in the crystal's magnetic order, and no other was tried at the face.", "The surface stress is rough: in our test on one face of a metal, it went from 0.8 to 1.9 N/m with the mesh and the thickness.", "The moments are sizes, for each element's outermost atoms, however deep those lie. Each is within a sphere whose radius is about 0.4 of its atom's shortest bond, so a change in that bond at the face changes the value by that alone.", "The cut breaks 55.3 Ni–Ni (2.47 to 2.59 Å) and 13.8 Ni–Pt (2.55 Å) bonds per nm², for the two new faces together.", "The slab is bare and stoichiometric. A learned potential (PET-OMat) chose its cut and starting positions, from which r²SCAN relaxed it. A reconstruction may have been missed, and no other thickness was tried.", "The values leave out spin–orbit coupling.", "The remaining notes are on the crystal's structure and ground state.", "r²SCAN can give a metal moments that are too large, or that the real one lacks, and can choose the wrong order."], "structure": {"cell": {"a": 5.677, "c": 3.602}, "sites": [["Ni", "8h", 0.1949, 0.404, 0], ["Pt", "2a", 0, 0, 0]], "relaxed_in": "r²SCAN", "starting_structure": "a calculated one from the Alexandria database", "slab": {"atoms": 15, "thickness_A": 12.0, "surface_cell": {"a": 3.6, "b": 4.4, "gamma": 65.8}}}, "values": {"surface_energy_J_per_m2": 2.47, "work_function_eV": 4.34, "tensile_surface_stress_averaged_over_directions_N_per_m": 1.2, "outer_atoms_move_out_from_slab_middle_A": {"Ni": -0.13}, "moment_within_spheres_of_topmost_atoms_μB": {"Ni": 1.05, "Pt": 0.35}, "their_moment_within_spheres_in_the_crystal_μB": {"Ni": 0.86, "Pt": 0.39}}, "ground_state": {"method": "r²SCAN", "program": "dft", "energy_above_hull_meV_per_atom": 5, "magnetic_order": "ferromagnetic"}, "run_times": {"this_property": ["The learned potential PET-OMat, first guess at the structure, which DFT may not use (5 atoms): 5 s on 4 vCPUs (AMD EPYC).", "The learned potential PET-OMat, screening and relaxations of candidate slabs, 3 runs (at most 96 atoms): from 34 s (1 face) to 2.5 min (15 faces) on 16 vCPUs (AMD EPYC), summing to 3.8 min.", "r²SCAN relaxation in a fixed cell, 3 runs (spin-polarised, cell with vacuum, 4 steps): from 25 s (15 atoms, 100 k-points) to 86 s (20 atoms, 81 k-points) on 16 vCPUs (AMD EPYC), summing to 3.3 min.", "r²SCAN single point, 6 runs (spin-polarised): from 38 s (15 atoms, 225 k-points, cell with vacuum) to 2.8 min (25 atoms, 117 k-points, cell with vacuum) on 16 vCPUs (AMD EPYC), summing to 8.8 min.", "Together these used 4.2 vCPU-hours.", "These runs were for 3 cuts of its faces together."]}}